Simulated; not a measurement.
{"formula": "La2BiAsO6", "space_group": "Cmc2_1", "property": "refractive index and optical absorption", "method": {"name": "r²SCAN by independent particles, moved to HSE06's gap, without excitons, local fields, phonons or spin–orbit coupling", "program": "dft", "known_error": "In our tests on 54 crystals with direct gaps over 1.2 eV, it missed the refractive index measured below the gap by 3% on average, while Abbe numbers were about a quarter too high, and absorption near the edge was often only half the measured."}, "notes": ["If p, d or f levels of Bi form a band edge, spin–orbit coupling mixes them, which can brighten a weak or forbidden transition, though not one that parity forbids, and can shrink the spread between polarisations. r²SCAN misplaces the f levels of La, so the transitions from or to them are unreliable.", "The onsets share the error of HSE06's gap. In our tests on 56 compounds of Tl, Pb or Bi, HSE06 without spin–orbit coupling missed the measured gap by 0.5 eV on average, and was usually too wide.", "Coordinates of k are in the reciprocal axes of the conventional cell.", "The remaining notes are on the crystal's structure and ground state.", "With spin–orbit coupling a gap in r²SCAN is usually too narrow, so it needn't be nearer the real one than the gap without."], "caution": "Some of these results are doubtful; see the notes after them.", "structure": {"cell": {"a": 9.346, "b": 11.595, "c": 6.22}, "sites": [["La", "8b", 0.2, 0.1126, 0], ["Bi", "4a", 0, 0.4023, 0.004], ["As", "4a", 0, 0.17, 0.4378], ["O", "4a", 0, 0.0457, 0.2578], ["O", "4a", 0, 0.2281, 0.8979], ["O", "8b", 0.1458, 0.2492, 0.3253], ["O", "8b", 0.1681, 0.4697, 0.7921]], "relaxed_in": "r²SCAN", "starting_structure": "a calculated one from the Open Quantum Materials Database"}, "values": {"refractive_index_at_long_wavelengths": 2.08, "electronic_permittivity": 4.31, "refractive_index_at_589_nm": 2.13, "refractive_index_at_589_nm_by_polarisation": {"along a": 2.16, "along b": 2.14, "along c": 2.11}, "birefringence_at_long_wavelengths": 0.047, "birefringence_at_589_nm": 0.051, "abbe_number": 25, "onset_of_direct_absorption_at_1_per_μm_eV": 4.0, "onset_above_band_gap_eV": 0.52, "onset_of_direct_absorption_at_10_per_μm_eV": 4.63, "direct_absorption_at_589_nm_per_μm": 0, "efficiency_of_an_ideal_solar_cell_0.5_μm_thick_by_direct_absorption_percent": 0.1}, "ground_state": {"method": "r²SCAN", "program": "dft", "energy_above_hull_meV_per_atom": 114, "magnetic_order": "none"}, "notes_on_the_results": {"notes": ["Every transition is moved up by 0.75 eV, which makes the least direct gap 3.70 eV, as in HSE06. The band gap in HSE06 is 3.48 eV, and without phonons nothing is absorbed between the two.", "The transition across r²SCAN's least direct gap, at the zone-boundary point k = (0, 1, 0), is forbidden or nearly so: its Kane energy 2|p|²/m is under 0.01 eV. The first transition at that point whose mean Kane energy is 1 eV or more lies 2.35 eV higher.", "Some polarisation reaches 1 per μm at 3.91 eV, and at 4.17 eV all of them do, a spread of 0.26 eV. By axis, it is first reached at 3.91 eV along a, 4.12 eV along b and 4.17 eV along c.", "Up to 11 eV, the mean ε₂, smoothed by 0.1 eV, has peaks of 2.0 at 4.8 eV and 6.1 at 7.3 eV.", "Spin–orbit coupling, which is left out, narrows the least direct gap by 0.19 eV, and may move the onsets by as much.", "The remaining notes are on the crystal's structure and ground state.", "Without spin–orbit coupling, a wide gap in r²SCAN of an oxide of Bi is typically within about 10% of the measured edge of absorption."]}, "run_times": {"this_property": ["HSE06 single point with band energies (20 atoms, 36 k-points, bands at 4 k-points): 33 s on 16 vCPUs (AMD EPYC).", "r²SCAN single point with independent-particle optics (20 atoms, 54 k-points, 205 bands, k·p interpolation between the k-points): 2.3 min on 4 vCPUs (AMD EPYC).", "r²SCAN single point with independent-particle optics (20 atoms, 54 k-points, 1 k-point for the optics, 82 empty bands): 63 s on 4 vCPUs (AMD EPYC).", "Together these used 22 vCPU-minutes."]}}